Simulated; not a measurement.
{"formula": "ScZr2Te4", "space_group": "C2/m", "property": "Bader charges", "method": {"name": "r²SCAN+rVV10, with Bader's analysis of the density", "program": "our DFT code", "known_error": "In our tests on over 100 crystals, our DFT code's and VASP's mean charges of an element differed by 0.01 e in the median, and by about 0.3 e at most, in perchlorates, where our DFT code's match a calculation with all the electrons."}, "notes": ["Sites are numbered by element in the order of the structure's list, and are given only where an element's atoms differ by 0.05 e or more.", "A Bader charge is not an oxidation state: in a salt it's usually smaller, and in an alloy it also counts how the atoms share the space.", "Our own script averages the atoms' charges, and gives any maximum of the density on a bond between two like atoms of a non-metal or metalloid to those atoms.", "Electrons between the atoms, as in an electride, count as an atom's unless the density has a maximum there.", "The values leave out spin–orbit coupling."], "structure": {"cell": {"a": 15.287, "b": 3.963, "c": 7.134, "beta": 117.06}, "sites": [["Sc", "2a", 0, 0, 0], ["Zr", "4i", 0.2509, 0, 0.2951], ["Te", "4i", 0.1074, 0, 0.4509], ["Te", "4i", 0.3669, 0, 0.0363]], "relaxed_in": "r²SCAN+rVV10", "starting_structure": "a calculated one from the Alexandria database"}, "values": {"mean_charges_e": {"Sc": 1.57, "Zr": 1.5, "Te": -1.14}, "charges_of_unlike_sites_e": {"Te1": -1.12, "Te2": -1.17}, "mean_basin_volumes_Å3": {"Sc": 11.9, "Zr": 16.3, "Te": 37.0}}, "ground_state": {"method": "r²SCAN+rVV10", "program": "our DFT code", "energy_above_hull_meV_per_atom": 6, "magnetic_order": "none"}, "run_times": {"this_property": ["Our DFT code, r²SCAN+rVV10 single point with Bader charges (7 atoms, 480 k-points): 16 s on 16 vCPUs (AMD EPYC)."]}}